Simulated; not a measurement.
{"formula": "TaW2Se4S2", "space_group": "R3m", "property": "relaxed structure and formation energy", "method": {"name": "r²SCAN+rVV10", "program": "our DFT code", "known_error": "On layered crystals in our tests, it missed measured formation enthalpies by 0.08 eV per atom and volumes by 1.9% on average. Its competing phases and elements may have used any of our builds. Put on one zero, their energies agreed within 0.13 meV per atom in nine of ten, but about one magnetic run in fifty ended in another state."}, "notes": ["A learned potential took the relaxation's first steps, and DFT finished it. No distortion of lower symmetry was looked for, except any that an order of spins or orbitals brings, so the crystal may be unstable against one.", "The values with spin–orbit coupling rest on a further run, with no atom moved and the spins started along c. All the others leave it out. In our tests on six compounds, our DFT code and VASP differed by 0.01 eV per atom on average in the coupling's effect on the formation energy.", "The hull is built from a list of measured and predicted phases of these elements, in the same method. Most of those were relaxed by a learned potential and then loosely by DFT, which in a few left the potential's cell as it was.", "In our tests the cohesive energies of 22 transition metals missed by 0.4 eV per atom on average, and a compound carries its elements' errors in proportion.", "The states at the Fermi level are averaged over about 0.1 eV.", "A label such as W1 counts that element's sites, in the structure's order.", "The formation energy is relative to bcc Ta, bcc W, trigonal Se and orthorhombic S₈.", "Our list of phases has no other structure of this formula, so none was compared."], "caution": "Some of these results are doubtful; see the notes after them.", "values": {"formation_energy_eV_per_atom": -0.815, "energy_above_hull_meV_per_atom": 8, "cohesive_energy_eV_per_atom": 5.49, "band_gap_eV": 0.0, "states_at_fermi_level_per_eV_per_atom": 0.26, "unenhanced_sommerfeld_coefficient_mJ_per_K2_per_mol_of_atoms": 0.61, "density_g_per_cm3": 8.47, "volume_Å3_per_atom": 20.22, "magnetic_order": "ferromagnetic", "kind_of_order_is_decided_in_this_method": false, "net_moment_μB_per_formula_unit": 0.57, "formation_energy_with_spin_orbit_eV_per_atom": -0.799, "band_gap_with_spin_orbit_eV": 0.0, "states_at_fermi_level_with_spin_orbit_per_eV_per_atom": 0.28, "dimensions_of_bonding": 2, "is_polar": true, "nearest_neighbours_Å": {"Ta–S": 2.47, "W–Se": 2.53}, "neighbours": {"Ta": "6 S at 2.47 Å and 6 Ta at 3.31 Å [TaS₆ trigonal prism]", "W1 and W2": "6 Se at 2.53 Å and 6 W at 3.31 Å [WSe₆ trigonal prism]", "Se1, Se2, Se3 and Se4": "3 W at 2.53 Å", "S1 and S2": "3 Ta at 2.47 Å"}, "lowest_mixture_of_other_formulas": [{"formula": "TaWSe4", "space_group": "Pm", "share_of_atoms": 0.667, "formation_energy_eV_per_atom": -0.776, "structure_is_from": "our own calculations"}, {"formula": "WS2", "space_group": "P6_3/mmc", "share_of_atoms": 0.333, "formation_energy_eV_per_atom": -0.916, "structure_is_from": "the Materials Project"}], "energy_above_that_mixture_meV_per_atom": 8}, "structure": {"cell": {"a": 3.311, "c": 57.522}, "sites": [["Ta", "3a", 0, 0, 0], ["W", "3a", 0, 0, 0.2238], ["W", "3a", 0, 0, 0.4438], ["Se", "3a", 0, 0, 0.0816], ["Se", "3a", 0, 0, 0.1393], ["Se", "3a", 0, 0, 0.5283], ["Se", "3a", 0, 0, 0.586], ["S", "3a", 0, 0, 0.3062], ["S", "3a", 0, 0, 0.3605]], "relaxed_in": "r²SCAN+rVV10", "before_relaxation": {"source": "a calculated one from the Alexandria database", "space_group": "P3m1", "cell": {"a": 3.331, "c": 21.599}, "sites": [["Ta", "1a", 0, 0, 0], ["W", "1a", 0, 0, 0.3457], ["W", "1b", "1/3", "2/3", 0.6798], ["Se", "1a", 0, 0, 0.602], ["Se", "1a", 0, 0, 0.7576], ["Se", "1b", "1/3", "2/3", 0.268], ["Se", "1b", "1/3", "2/3", 0.4235], ["S", "1b", "1/3", "2/3", 0.0725], ["S", "1b", "1/3", "2/3", 0.9275]]}}, "notes_on_the_results": {"notes": ["The crystal's relaxation moved far from the starting structure.", "The crystal's relaxation began in space group P3m1 with 9 atoms in the primitive cell, and didn't keep that symmetry.", "Through its 6 S, Ta shares edges with 6 Ta. Through its 6 Se, each W shares edges with 6 W.", "The strongest bonds, judged by their lengths, form layers, and the shortest contact between those is Se–S at 3.63 Å.", "The magnetic order is undecided, since the lowest states are too close to rank with confidence. DFT often gives a metal weak moments that the real one lacks, so this one's may not be real.", "The starting structure's symmetry leaves electrons in a partly filled degenerate level, so strains that split it were tried too, and led to this state.", "Its electrons could fill whole bands, but these overlap the next by at least 1.20 eV."]}, "run_times": {"relaxation_and_ground_state": ["The learned potential PET-MAD, first guess at the structure, which DFT may not use (9 atoms): 11 s on 4 vCPUs (AMD EPYC).", "Our DFT code, r²SCAN+rVV10 single point, 9 runs (9 atoms): from 10 s (225 k-points, light settings) to 34 s (225 k-points, spin-polarised, light settings) on 4 vCPUs (AMD EPYC), summing to 3.2 min.", "Our DFT code, r²SCAN+rVV10 single point, 18 runs (spin-polarised): from 8 s (9 atoms, 432 k-points, light settings) to 76 s (18 atoms, 270 k-points) on 16 vCPUs (AMD EPYC), summing to 7.3 min.", "Our DFT code, r²SCAN+rVV10 relaxation, 8 runs (spin-polarised): from 14 s (18 atoms, 121 k-points, 2 steps) to 75 s (9 atoms, 192 k-points, 10 steps) on 16 vCPUs (AMD EPYC), summing to 4.5 min.", "Our DFT code, r²SCAN+rVV10 single point with band energies (9 atoms, 512 k-points, bands at 341 k-points, spin-polarised): 65 s on 16 vCPUs (AMD EPYC).", "Our DFT code, r²SCAN+rVV10 single point with density of states (9 atoms, 144 k-points, 1,152-point k-mesh for the density of states, spin-polarised): 36 s on 16 vCPUs (AMD EPYC).", "Our DFT code, r²SCAN+rVV10+SOC single point with density of states (9 atoms, 144 k-points, 1,152-point k-mesh for the density of states): 1.9 min on 16 vCPUs (AMD EPYC).", "Together these used 4.3 vCPU-hours."]}}